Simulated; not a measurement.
{"formula": "Pd3Pt2Au", "space_group": "P4/mmm", "property": "electric field gradients and quadrupole couplings", "method": {"name": "r²SCAN", "program": "our DFT code", "known_error": "These runs use our DFT code's usual PAW data, as the ground state did."}, "notes": ["The gradients are for atoms at rest. Vzz is the tensor's principal value of largest size. A coupling is the size of eQVzz/h, for the isotope's tabulated quadrupole moment Q (Stone, IAEA, INDC(NDS)-0833, 2021). A site's number counts its element's sites in the structure's order.", "Spin–orbit coupling is left out, which can move the gradients at and beside Pt and Au. In our tests it moved some heavy elements' by next to nothing, and Bi's in Bi₂Se₃ by over half.", "We haven't compared a gradient at Pt with measurement, so the known error doesn't cover it.", "The gradients are those of the magnetic state, whose order, uneven filling of the orbitals or slight distortion can give a site a gradient or an asymmetry that the structure's symmetry forbids. Where it makes a site's atoms differ, the largest is given. An NQR line leaves out the hyperfine field of that order, which would split it."], "caution": "Some of these results are doubtful; see the notes after them.", "values": {"sites": {"Pd1": {"Vzz_1e21_V_per_m2": 3.09, "asymmetry": 0.0, "isotope": "105Pd", "quadrupole_coupling_size_MHz": 49.4, "highest_NQR_line_MHz": 14.8}, "Pd2": {"Vzz_1e21_V_per_m2": -0.61, "asymmetry": 0.0, "isotope": "105Pd", "quadrupole_coupling_size_MHz": 9.79, "highest_NQR_line_MHz": 2.94}, "Pt": {"Vzz_1e21_V_per_m2": -1.61, "asymmetry": 0.0}, "Au": {"Vzz_1e21_V_per_m2": 1.65, "asymmetry": 0.0, "Vzz_axis": "along c", "isotope": "197Au", "quadrupole_coupling_size_MHz": 21.8, "highest_NQR_line_MHz": 10.9}}}, "structure": {"cell": {"a": 2.793, "c": 11.875}, "sites": [["Pd", "1a", 0, 0, 0], ["Pd", "2g", 0, 0, 0.3269], ["Pt", "2h", 0.5, 0.5, 0.1629], ["Au", "1d", 0.5, 0.5, 0.5]], "relaxed_in": "r²SCAN", "starting_structure": "a calculated one from the Alexandria database"}, "ground_state": {"method": "r²SCAN", "program": "our DFT code", "energy_above_hull_meV_per_atom": 18, "magnetic_order": "ferromagnetic", "kind_of_order_is_decided_in_this_method": false}, "notes_on_the_results": {"notes": ["By Löwdin's projections in our DFT code, Au's d orbitals hold 9.73 electrons, and dxy + dx²−y² − (dxz + dyz)/2 − dz² is 0.00, with z along the axis of Vzz. These counts move charge from anions to cations, so they compare only between sites with like neighbours, and to about 0.03 electron. A positive imbalance makes Vzz more positive, but uneven p orbitals, which aren't counted, often outweigh it.", "The gradient at Pd1, Pd2 and Pt is what is left of large parts that cancel. In our repeats of gradients over 0.3 × 10²¹ V/m² that passed our other checks, our DFT code's and VASP's sizes differed by over a quarter at 3 of 36 sites of Pd.", "The gradient at Au is less sure than the known error says. Those of linear gold(I) were 11 to 38% too small, and those of square-planar gold(III) up to 1.9 mm/s off, most of all where the measured one is near zero.", "At Pd1, Pd2 and Pt, a coarser mesh of k-points may change the gradient by up to a quarter, or by 0.04 × 10²¹ V/m² where it is small.", "The remaining notes are on the crystal's structure and ground state.", "The magnetic order is undecided, since the lowest states are too close to rank with confidence. DFT often gives a metal weak moments that the real one lacks, so this one's may not be real.", "The moments vanish in a run with spin–orbit coupling, so the magnetic order that is given may exist only without it."]}, "run_times": {"this_property": ["Our DFT code, r²SCAN single point with electric field gradients (6 atoms, 4,410 k-points, spin-polarised): 90 s on 16 vCPUs (Intel Xeon).", "Our DFT code, r²SCAN single point with electric field gradients on a coarser k-mesh as a check (6 atoms, 2,048 k-points, spin-polarised): 65 s on 4 vCPUs (Intel Xeon).", "Our DFT code, r²SCAN single point (6 atoms, 1,296 k-points, spin-polarised): 1.7 min on 4 vCPUs (AMD EPYC).", "Together these used 35 vCPU-minutes."]}}